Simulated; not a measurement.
{"formula": "YCo2RhSi2", "space_group": "Imma", "property": "surface energy and work function", "of": {"face": "(0 1 1)", "terminations": ["Y, with 2 Co at 0.14 Å beneath it as cut", "Si, with Si at 0.44 Å and Co2Rh2 at 1.05 Å beneath it as cut"]}, "method": {"name": "r²SCAN on a slab", "program": "dft", "known_error": "In our r²SCAN tests, work functions were 0.2 eV too low on average and up to 0.7 (37 faces of 16 crystals), and five elements' mean surface energies within 21% of measurement; compounds' are untested."}, "notes": ["The slab has no spin, so any moment that Co would take up at the face is left out.", "The surface stress is rough: in our test on one face of a metal, it went from 0.8 to 1.9 N/m with the mesh and the thickness.", "The slab's two sides differ, so its energy and stress are their means, and any pair of numbers is in the order of the terminations.", "The slab is bare and stoichiometric. A learned potential (PET-OMat) chose its cut and starting positions, from which r²SCAN relaxed it, with its middle held. A reconstruction may have been missed, and no other thickness was tried.", "The remaining notes are on the crystal's structure and ground state.", "r²SCAN puts the magnetic metals Cr, Fe and Co too low in energy beside many of their compounds, so one that has been made can seem unstable, most of all where that element is among its competing phases."], "structure": {"cell": {"a": 6.854, "b": 9.418, "c": 5.237}, "sites": [["Y", "4e", 0, 0.25, 0.7184], ["Co", "8f", 0.2799, 0, 0], ["Rh", "4c", 0.25, 0.25, 0.25], ["Si", "8h", 0, 0.0687, 0.2022]], "relaxed_in": "r²SCAN", "starting_structure": "a calculated one, made by putting other elements into a structure from the Materials Project or the Crystallography Open Database and relaxing it with the learned potential PET-OMat", "slab": {"atoms": 36, "thickness_A": 13.7, "surface_cell": {"a": 6.39, "b": 6.39, "gamma": 115.1}}}, "values": {"mean_surface_energy_J_per_m2": 2.44, "work_function_eV": [4.01, 4.84], "mean_tensile_surface_stress_averaged_over_directions_N_per_m": 1.6, "outer_atoms_move_out_from_slab_middle_A": [{"Y": -0.16}, {"Si": -0.39}]}, "ground_state": {"method": "r²SCAN", "program": "dft", "energy_above_hull_meV_per_atom": 19, "magnetic_order": "none"}, "notes_on_the_results": {"notes": ["The cut breaks 16.2 Y–Si (3.03 to 3.20 Å), 10.8 Co–Si (2.26 to 2.28 Å), 10.8 Y–Co (3.02 to 3.38 Å), 10.8 Y–Rh (2.99 to 3.27 Å), 5.4 Co–Co (2.65 Å), 5.4 Co–Rh (2.70 Å) and 2.7 Si–Si (2.48 Å) bonds per nm², for the two new faces together.", "Another cut of this face gives 2.55 J/m²."]}, "run_times": {"this_property": ["The learned potential PET-OMat, first guess at the structure, which DFT may not use (12 atoms): 9 s on 4 vCPUs (Intel Xeon).", "The learned potential PET-OMat, screening and relaxations of candidate slabs, 3 runs (at most 112 atoms): from 35 s (1 face) to 6.0 min (12 faces) on 16 vCPUs, summing to 7.8 min.", "r²SCAN relaxation in a fixed cell, 5 runs (cell with vacuum): from 74 s (36 atoms, 42 k-points, 4 steps) to 3.1 min (72 atoms, 24 k-points, 6 steps) on 16 vCPUs (Intel Xeon), summing to 9.4 min.", "r²SCAN single point, 10 runs: from 48 s (12 atoms, 1,188 k-points) to 3.4 min (72 atoms, 48 k-points, cell with vacuum) on 16 vCPUs (Intel Xeon), summing to 18 min.", "Together these used 9.4 vCPU-hours.", "These runs were for 5 cuts of its faces together."]}}